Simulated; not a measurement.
{"formula": "AuGaI4", "space_group": "I-4", "property": "band gap", "method": {"name": "HSE06, without phonons or spin–orbit coupling, but for the values that name the coupling", "program": "dft", "known_error": "In our tests on 31 oxides and halides of Zn, Cd, Ga, In, Ge, Sn or Sb, HSE06's gap was nearly always narrower than the measured one, by 0.55 eV on average."}, "notes": ["The change that spin–orbit coupling makes to the gap is from HSE06 made self-consistent with it."], "values": {"band_gap_eV": 2.86, "gap_type": "direct", "valence_top_at": "Γ", "conduction_bottom_at": "Γ", "least_direct_gap_eV": 2.86, "band_gap_with_spin_orbit_eV": 2.54, "least_direct_gap_with_spin_orbit_eV": 2.54}, "structure": {"cell": {"a": 6.182, "c": 11.661}, "sites": [["Au", "2a", 0, 0, 0], ["Ga", "2c", 0, 0.5, 0.25], ["I", "8g", 0.2257, 0.238, 0.3727]], "relaxed_in": "r²SCAN+rVV10", "starting_structure": "a calculated one, made by putting other elements into a structure from the Materials Project or the Crystallography Open Database and relaxing it with the learned potential PET-OMat"}, "ground_state": {"method": "r²SCAN+rVV10", "program": "dft", "energy_above_hull_meV_per_atom": 28, "band_gap_eV": 2.21, "band_gap_with_spin_orbit_eV": 1.95, "magnetic_order": "none"}, "run_times": {"this_property": ["HSE06 single point with band energies (6 atoms, 4×4×4 k-mesh, bands at 2 k-points): 25 s on 16 vCPUs (Intel Xeon).", "HSE06 single point (6 atoms, 16 k-points): 9 s on 16 vCPUs (Intel Xeon).", "HSE06+SOC single point (6 atoms, 16 k-points): 69 s on 16 vCPUs (Intel Xeon).", "Together these used 27 vCPU-minutes."]}}